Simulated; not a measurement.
{"formula": "Na3Ce2(CO3)4F", "space_group": "P6_3/mmc", "property": "orbital make-up of the electronic states", "method": {"name": "r²SCAN+U (U = 1 eV on Ce), with Löwdin's projections of the states", "program": "dft", "known_error": "We haven't tested it with a U on an f shell, and without a U another choice of orbitals often changes a share by 10 to 60% of itself, and typically moves a centre by 0.1 eV, or by 0.3 for an early metal's d and 0.7 for a metal's p."}, "notes": ["The DFT code projects the states on free atoms' orbitals, made orthogonal by Löwdin's method, and our own script averages over energy, so counts and shares are approximate.", "A shell's centre is the mean energy of the middle 80% of its filled states, over all its element's atoms, and its marks are the means around their 10% and 90% points. Its count includes its share of the bonds, so a formally empty shell has one too.", "What a shell has below the lowest energy that is counted, as in the 2s bands of N, O and F, is left out, so its count can be short.", "Energies are from the valence-band top, and states are counted down to −12 eV. A shell may have gaps between its marks, so its centre is a mean and needn't be a level. Weight in a distant band can pull a mark far out, and the centre too.", "The U lowers the filled states of the shell that it acts on and raises the empty ones, so these figures depend on its size.", "The shares of the highest filled and the lowest empty state are means over any states that are degenerate with them. Those within 0.3 eV can differ, since a flatter band nearby can outweigh that state.", "The rest of the states lies in shells that aren't named, such as most elements' outer s, or in no orbital, as between the atoms. Most metals' empty p shells aren't projected on, so their neighbours' counts and shares take in part of that weight.", "The d shell of Ce is wide enough to take in part of the neighbours' states, so its weight in the filled states can be too high.", "These states are calculated without spin–orbit coupling, which would split Ce 4f.", "The remaining notes are on the crystal's structure and ground state.", "In our tests on UO₂, CeO₂ and CeF₃, the gap in r²SCAN+U was about 1 to 3 eV too narrow (against the measured gaps in Chen and Kaltsoyannis, J. Phys. Chem. C 126, 11426, 2022; Lukens et al., Chemical Science, 2023; and Itoh et al., Journal of Luminescence, 2009).", "r²SCAN+U can choose the wrong magnetic order, or give one to a crystal that really has none."], "caution": "The crystal's structure or ground state is in some doubt; see the notes after the results.", "values": {"filled_shells": {"Ce 5d": {"electrons_per_atom": 1.1, "centre_eV": -5.77, "lower_mark_eV": -9.2, "upper_mark_eV": -3.2}, "Ce 4f": {"electrons_per_atom": 1.2, "centre_eV": -0.26, "lower_mark_eV": -3.4, "upper_mark_eV": 0.0}, "C 2p": {"electrons_per_atom": 1.4, "centre_eV": -8.01, "lower_mark_eV": -8.6, "upper_mark_eV": -7.0}, "O 2p": {"electrons_per_atom": 4.7, "centre_eV": -5.12, "lower_mark_eV": -9.0, "upper_mark_eV": -2.8}, "F 2p": {"electrons_per_atom": 5.6, "centre_eV": -5.19, "lower_mark_eV": -5.5, "upper_mark_eV": -4.1}}, "shares_within_0.3_eV_of_the_valence_band_top_percent": {"Ce 4f": 98}, "shares_within_0.3_eV_of_the_conduction_band_bottom_percent": {"Ce 4f": 97, "O 2p": 1, "Ce 5d": 1, "C 2p": 1}, "shares_of_the_highest_filled_state_percent": {"Ce 4f": 98, "F 2p": 1, "Ce 5d": 1}, "shares_of_the_lowest_empty_state_percent": {"Ce 4f": 97, "C 2p": 1, "Ce 5d": 1, "the rest": 1}, "other_spins_edge_below_the_valence_band_top_eV": 1.57, "other_spins_edge_above_the_conduction_band_bottom_eV": 0.89, "top_and_bottom_have_opposite_spins": false}, "structure": {"cell": {"a": 5.076, "c": 22.643}, "sites": [["Na", "2b", 0, 0, 0.25], ["Na", "4f", "1/3", "2/3", 0.5237], ["Ce", "4f", "1/3", "2/3", 0.1449], ["C", "4e", 0, 0, 0.0626], ["C", "4f", "1/3", "2/3", 0.6765], ["O", "12k", 0.1463, 0.2926, 0.0617], ["O", "12k", 0.1876, 0.3752, 0.6752], ["F", "2c", "1/3", "2/3", 0.25]], "relaxed_in": "r²SCAN+U (U = 1 eV on Ce)", "starting_structure": "a calculated one from the Materials Project"}, "ground_state": {"method": "r²SCAN+U", "program": "dft", "energy_above_hull_meV_per_atom": 3, "magnetic_order": "ferromagnetic", "kind_of_order_is_decided_in_this_method": false}, "notes_on_the_results": {"notes": ["The remaining notes are on the crystal's structure and ground state.", "The magnetic order is undecided, since the lowest states are too close to rank with confidence.", "The electrons with a U may settle in several states, and this is the lowest that a search found in this cell."]}, "run_times": {"this_property": ["r²SCAN+U single point with density of states (44 atoms, 108 k-points, 507-point k-mesh for the density of states, spin-polarised): 2.3 min on 16 vCPUs (AMD EPYC)."]}}